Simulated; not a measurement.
{"formula": "SrAl2O4", "space_group": "Ama2", "property": "Seebeck coefficient against doping and temperature", "of": {"carriers": "electrons"}, "method": {"name": "Boltzmann equation at a constant relaxation time, on r²SCAN's bands with spin–orbit coupling", "program": "The DFT code and BoltzTraP2 26.3.1", "known_error": "In our only tests with gaps over 1 eV in r²SCAN, on three oxides and TiCoSb, whose gaps reach 2.2 eV, it fell short of all 14 measured coefficients, typically by a third. Our checks add no k-points between the lines that a note describes, so a value can occasionally be off by several times what they show, above all where many bands cross near an edge, as in a supercell."}, "notes": ["Each mass is that of one parabolic band with as many electrons and the same conductivity or Seebeck coefficient.", "The values without an axis are for grains of all orientations side by side.", "While one sign of carrier conducts, the coefficient depends on how the relaxation time changes with energy, and not on its length. The second set of values has scattering in proportion to the density of states, which in doped crystals missed measurements by more, nearly always falling short, and sometimes had the wrong sign.", "The highest power factor is sought among the dopings of 10¹⁷ to 10²¹ per cm³ that give the coefficient the carriers' own sign, and leave the Fermi level within 0.5 eV of the gap.", "Doping only moves the Fermi level in the static crystal's bands, which is crude at 10²¹ per cm³. Phonon drag and polarons are left out, and whether the crystal can be so doped or so heated isn't calculated.", "The remaining notes are on the crystal's structure and ground state.", "The gap in r²SCAN is typically 20 to 30% too narrow, by our tests."], "caution": "Some of these results are doubtful; see the notes after them.", "structure": {"cell": {"a": 8.49, "b": 8.859, "c": 5.127}, "sites": [["Sr", "4b", 0.25, 0.0043, 0], ["Al", "8c", 0.054, 0.1744, 0.4664], ["O", "4a", 0, 0, 0.3334], ["O", "4b", 0.25, 0.2033, 0.3744], ["O", "8c", 0.0449, 0.1774, 0.8085]], "relaxed_in": "r²SCAN", "starting_structure": "a calculated one from the Open Quantum Materials Database"}, "values": {"net_doping_per_cm3": [1e+18, 1e+19, 1e+20, 1e+21], "seebeck_coefficient_microvolt_per_K": {"300 K": [-393, -203, -64, null], "600 K": [-483, -288, -117, null], "900 K": [-537, -340, -158, null]}, "seebeck_coefficient_with_scattering_by_density_of_states_microvolt_per_K": {"300 K": [-348, -163, -40, null], "600 K": [-436, -242, -81, null], "900 K": [-487, -291, -115, null]}, "seebeck_coefficient_by_axis_microvolt_per_K": {"a": {"300 K": [-393, -203, -64, null], "600 K": [-483, -288, -117, null], "900 K": [-536, -340, -158, null]}, "b": {"300 K": [-393, -203, -63, null], "600 K": [-483, -288, -116, null], "900 K": [-536, -340, -157, null]}, "c": {"300 K": [-393, -204, -64, null], "600 K": [-484, -288, -117, null], "900 K": [-538, -341, -159, null]}}, "conductivity_over_relaxation_time_1e18_per_ohm_m_s": {"300 K": [0.06, 0.6, 5.7, null], "600 K": [0.059, 0.58, 5.6, null], "900 K": [0.057, 0.57, 5.5, null]}, "conductivity_over_relaxation_time_by_axis_1e18_per_ohm_m_s": {"a": {"300 K": [0.06, 0.6, 5.7, null], "600 K": [0.058, 0.58, 5.6, null], "900 K": [0.057, 0.56, 5.5, null]}, "b": {"300 K": [0.058, 0.58, 5.5, null], "600 K": [0.057, 0.56, 5.4, null], "900 K": [0.055, 0.55, 5.3, null]}, "c": {"300 K": [0.063, 0.62, 6.0, null], "600 K": [0.061, 0.61, 5.9, null], "900 K": [0.059, 0.59, 5.8, null]}}, "fermi_level_above_the_conduction_band_bottom_eV": {"300 K": [-0.05, 0.02, 0.16, null], "600 K": [-0.16, -0.03, 0.15, null], "900 K": [-0.29, -0.11, 0.13, null]}, "conductivity_mass_in_electron_masses": {"300 K": [0.47, 0.47, 0.49, null], "600 K": [0.48, 0.48, 0.5, null], "900 K": [0.49, 0.5, 0.51, null]}, "seebeck_mass_in_electron_masses": {"300 K": [0.46, 0.46, 0.47, null], "600 K": [0.46, 0.46, 0.47, null], "900 K": [0.47, 0.47, 0.47, null]}, "highest_power_factor_over_relaxation_time_1e10_W_per_m_K2_s": {"300 K": 2.8, "600 K": 7.8, "900 K": 14}, "doping_at_that_power_factor_per_cm3": {"300 K": 3e+19, "600 K": 8e+19, "900 K": 1e+20}, "seebeck_coefficient_at_that_power_factor_microvolt_per_K": {"300 K": -132, "600 K": -134, "900 K": -137}, "gap_of_these_bands_eV": 4.51}, "ground_state": {"method": "r²SCAN", "program": "dft", "energy_above_hull_meV_per_atom": 15, "magnetic_order": "none"}, "notes_on_the_results": {"notes": ["The bands have a gap of 4.51 eV, against a gap of 4.51 eV without spin–orbit coupling.", "Within 0.3 eV of their bottom, the conduction bands have minima at Γ (one valley).", "The sums count the calculated bands' states within 1.2 eV of the band edges, with BoltzTraP2's limit on the Fermi function's argument (fd._FD_XMAX) set to 60. For the second set, our script finds the mean squared velocity at each energy in bins of 0.005 meV, on up to eight randomly shifted k-meshes.", "BoltzTraP2 interpolated the bands from 498 k-points that symmetry leaves distinct, and misses further points near the edges by about 1 meV. The crystal's lattice planes lie up to 8.5 Å apart, so each k-point near a band edge was put on a line of 12 across the zone, at right angles to those planes. As a check, the sums were repeated with lines of half as many, and with a Fourier series that is smoother from one line to the next, each time with other random shifts. That changes the given tables of Seebeck coefficients and conductivities by 5% or less, with a coefficient's size taken as at least 86 μV/K and at most 500.", "A null Seebeck coefficient at one doping is where the Fermi level would lie over 0.5 eV beyond the gap, which wasn't calculated.", "The remaining notes are on the crystal's structure and ground state.", "The crystal lies 15 meV per atom above another structure of this formula, a measured one (COD 2002284) in space group P2_1."]}, "run_times": {"this_property": ["r²SCAN+SOC single point with band energies, 3 runs (14 atoms, 48 k-points): from 12 s (bands at 29 k-points) to 28 s (bands at 116 k-points) on 16 vCPUs (AMD EPYC), summing to 54 s.", "r²SCAN+SOC single point with band energies, 2 runs (14 atoms, 48 k-points): 89 s (bands at 176 k-points) and 91 s (bands at 175 k-points) on 16 vCPUs (Intel Xeon).", "BoltzTraP2, band interpolation and Boltzmann transport, 3 runs (14 atoms, 22 bands): from 28 s (303 irreducible k-points) to 36 s (498 irreducible k-points) on 4 vCPUs (AMD EPYC), summing to 92 s.", "BoltzTraP2, band interpolation and search for valleys (14 atoms, 22 bands, 153 irreducible k-points): 3 s on 4 vCPUs (AMD EPYC).", "Together these used 69 vCPU-minutes."]}}